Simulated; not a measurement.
{"formula": "Al5As3S3", "space_group": "Pmm2", "property": "point defect", "of": {"defect": "As vacancy", "site": ["As", "1c", 0.5, 0, 0.2621]}, "method": {"name": "r²SCAN supercell at one k-point, searched from several starting structures in PBEsol, corrected for its size, and set against HSE06's band edges", "program": "VASP 6.6.1, with our DFT code for the band edges and the permittivity, and pydefect 0.10.1 for the correction", "known_error": "Seven anion vacancies' levels were 0.6 eV from measured ones on average; formation energies were 0.5 eV off for Schottky and Frenkel pairs, nearly all in halides, and a like calculation of neutral oxygen vacancies was 0.8 eV off."}, "notes": ["The remaining notes are on the crystal's structure and ground state.", "The gap in r²SCAN is typically 20 to 30% too narrow, by our tests."], "caution": "Some of these results are doubtful; see the notes after them.", "structure": {"cell": {"a": 3.878, "b": 11.617, "c": 5.583}, "sites": [["Al", "1a", 0, 0, 0], ["Al", "2g", 0, 0.3462, 0.0311], ["Al", "2h", 0.5, 0.1755, 0.5045], ["As", "1c", 0.5, 0, 0.2621], ["As", "2g", 0, 0.178, 0.7641], ["S", "1b", 0, 0.5, 0.8066], ["S", "2h", 0.5, 0.3367, 0.2687]], "relaxed_in": "r²SCAN", "starting_structure": "a calculated one, made by putting other elements into a structure from the Materials Project or the Crystallography Open Database and relaxing it with the learned potential PET-OMat"}, "values": {"host_band_gap_eV": 2.31, "stable_charges": [3, 1, -1], "further_charges_may_be_stable": true, "transition_levels": [{"charges": "+3/+1", "above_valence_band_eV": 0.04, "below_conduction_band_eV": 2.27}, {"charges": "+1/-1", "above_valence_band_eV": 1.1, "below_conduction_band_eV": 1.2}], "formation_energy_with_fermi_level_at_valence_band_top_eV": {"+3": 1.62, "+2": 1.78, "+1": 1.7, "0": 2.81, "-1": 3.91, "-2": 6.36, "-3": 8.67}, "formation_energy_with_fermi_level_in_mid_gap_eV": 2.76, "growth_for_these_energies": {"favours_the_defect": "most", "chemical_potentials_from_elements_at_0_K_eV": {"As": -1.25}, "in_equilibrium_with": ["the phases into which the crystal would decompose, in its place", "elemental Al", "solid AlAs from the Materials Project"]}, "opposite_growth": {"chemical_potentials_from_elements_at_0_K_eV": {"As": 0.0}, "in_equilibrium_with": ["the phases into which the crystal would decompose, in its place", "elemental As"], "adds_to_formation_energy_eV": 1.25}, "capture_of_a_carrier": {"charge_before": 1, "captures": "electron", "zero_phonon_line_eV": 1.19, "relaxation_energy_eV": 0.67, "mean_phonon_energy_meV": 21, "huang_rhys_factor": 32.4, "classical_barrier_to_nonradiative_capture_eV": 0.1, "emission_peak_if_radiative_eV": 0.53, "emission_width_at_300_K_eV": 0.45}}, "ground_state": {"method": "r²SCAN", "program": "our DFT code", "energy_above_hull_meV_per_atom": 25, "magnetic_order": "none"}, "notes_on_the_results": {"notes": ["Charges from +3 to −3 were calculated, in a supercell of 55 atoms whose images lie 9.6 Å apart. There, at one mean-value k-point, away from Γ, VASP relaxed 21 defect structures with PBEsol, and then, with r²SCAN, the best at each charge that the defect held. A relaxation stops, often at its first step in the second functional, once it is predicted to gain under 4 meV more in the first or 8 meV in the second, and that gain is counted. One that runs out of steps may have up to 50 meV left. The size correction (after Kumagai and Oba) uses a static permittivity of 8.0 to 9.6 by axis. Of two sites it is on the one that is lowest at a charge of +3, by 0.61 eV in PBEsol. Its other charges were started only there, and on another site its levels may differ.", "Aligned by the mean electrostatic potential, HSE06's valence-band top lies 0.27 eV below r²SCAN's, and its conduction-band bottom 0.07 eV above r²SCAN's, whose gap is 1.97 eV with the supercell's settings. Unless it is said below, a deep level stays put while those edges move, so its depth changes by that edge's shift.", "The level (+3/+1) takes more than one electron at once (negative U), and there the charge +2 lies 0.12 eV higher. The level (+1/−1) takes more than one electron at once, but there the charge 0 lies 0.01 eV higher, so near that a negative U isn't shown.", "At a charge of +3, its 4 nearest Al (at first 2.44 Å away) move by 0.5 to 0.8 Å outwards. At a charge of +1, its 4 nearest Al (at first 2.44 Å away) move by up to 0.4 Å outwards and 0.4 Å inwards. At a charge of −1, its 4 nearest Al (at first 2.44 Å away) move about 0.4 Å inwards.", "At a charge of −3 it or the atoms near it can rearrange, but the best such structure that was found misses being stable by 0.15 eV where it comes nearest: one Al atom nearby moves 1.4 Å towards the site, and then has 3 Al at 2.59 to 2.63 Å and 3 As at 2.72 to 2.99 Å.", "These energies put the crystal 25 meV per atom above its competing phases of other formulas, which is within the functional's error, so it is taken as level with them, which narrows the chemical potentials' range or fixes them.", "At a charge of +1 the defect can capture an electron from the conduction-band bottom, which frees 1.19 eV. The atoms then move, by 7.5 amu^½ Å in mass-weighted distance, and give 0.67 eV to phonons, so the emission peaks at 0.53 eV. Of that relaxation, 0.08 eV is the correction for the cell's size, mostly for the ions' polarisation beyond it. The motion and its forces are only those within the cell. By the forces that set off that motion, the phonons' mean energy is 21 meV, and so the Huang–Rhys factor is 32. That makes the band 0.28 eV wide at half its height in the cold, and 0.45 eV at 300 K. The two states' parabolas cross 0.10 eV up, which is the classical barrier to capture without light. Any error in HSE06's gap passes into these energies. This capture is at the level (+1/0), 1.11 eV above the valence-band top and 1.19 eV below the conduction-band bottom. That isn't among the levels above, since the state at a charge of 0 misses being stable by 0.01 eV where it comes nearest. In that state, with one unpaired electron and 57% of the atoms' spin on four Al and three As, its 4 nearest Al (at first 2.44 Å away) move about 0.35 Å inwards. Stiff modes rule the phonons' mean energy, so the Huang–Rhys factor is a lower bound. In our tests in GaN, this method's emission peaks were 0.15 to 0.9 eV too low.", "That near the valence-band top, and at so high a charge, (+3/+1) may not lie in the gap at all, given the error of the correction for the cell's size.", "With the Fermi level at the valence-band top, S on As's site and a distant vacancy of S together cost 2.1 eV less, so there this vacancy may turn into such a pair.", "The size correction reaches 2.0 eV, so the energy at a charge of −3 is less sure. The level (+3/+1) lies inside r²SCAN's own valence band, and would leave the gap if it moved with that edge to HSE06's. Only the nearest neighbours are listed, so longer bonds may be left out."]}, "run_times": {"this_property": ["Our DFT code, r²SCAN single point (11 atoms, 32 k-points): 7 s on 4 vCPUs (AMD EPYC).", "Our DFT code, HSE06 single point with band energies (11 atoms, 32 k-points, bands at 4 k-points): 83 s on 16 vCPUs (AMD EPYC).", "Our DFT code, r²SCAN single point with band energies (11 atoms, 72 k-points, bands at 4 k-points): 14 s on 4 vCPUs (AMD EPYC).", "Our DFT code, r²SCAN DFPT Γ-point phonons, permittivity and Born charges with their ground state (11 atoms, 64 k-points, further k-points of its own for the field's response): 47 s on 16 vCPUs (AMD EPYC).", "pydefect, finite-size charge corrections, 25 runs: 2 to 3 s each on 4 vCPUs, summing to 56 s.", "Its runs, timed or not, include those on the perfect crystal, and any on an element, but not those behind its hull of competing phases."]}}